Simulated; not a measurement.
{"formula": "V3Mo2Cr2", "space_group": "C2/m", "property": "electric field gradients and quadrupole couplings", "method": {"name": "r²SCAN", "program": "dft", "known_error": "In our tests on 74 crystals, none a known magnet or with a U, 83 quadrupole couplings lay typically 10% from the measured ones, but small ones can be far off, and in four salts with nearly degenerate d orbitals Fe's Mössbauer splittings were mostly 1.6 to 3 times too large."}, "notes": ["The gradients are for atoms at rest. Vzz is the tensor's principal value of largest size. A coupling is the size of eQVzz/h, for the isotope's tabulated quadrupole moment Q (Stone, IAEA, INDC(NDS)-0833, 2021). A site's number counts its element's sites in the structure's order.", "The gradients are those of the magnetic state, whose order, uneven filling of the orbitals or slight distortion can give a site a gradient or an asymmetry that the structure's symmetry forbids. Where it makes a site's atoms differ, the largest is given. An NQR line leaves out the hyperfine field of that order, which would split it.", "The remaining notes are on the crystal's structure and ground state.", "r²SCAN puts the magnetic metals Cr, Fe and Co too low in energy beside many of their compounds, so one that has been made can seem unstable, most of all where that element is among its competing phases.", "r²SCAN can give a metal moments that are too large, or that the real one lacks, and can choose the wrong order."], "caution": "Some of these results are doubtful; see the notes after them.", "values": {"sites": {"V1": {"Vzz_1e21_V_per_m2": 0.57, "asymmetry": 0.48, "Vzz_axis": "along a", "isotope": "51V", "quadrupole_coupling_size_MHz": 0.711, "highest_NQR_line_MHz": 0.149}, "V2": {"Vzz_1e21_V_per_m2": 0.51, "asymmetry": 0.08, "Vzz_axis": "at 47° to its shortest bond (to V)", "isotope": "51V", "quadrupole_coupling_size_MHz": 0.638, "highest_NQR_line_MHz": 0.137}, "Mo": {"Vzz_1e21_V_per_m2": 0.71, "asymmetry": 0.42, "isotope": "95Mo", "quadrupole_coupling_size_MHz": 0.38, "highest_NQR_line_MHz": 0.11}, "Cr": {"Vzz_1e21_V_per_m2": 1.09, "asymmetry": 0.37, "isotope": "53Cr", "quadrupole_coupling_size_MHz": 3.95, "highest_NQR_line_MHz": 2.02}}}, "structure": {"cell": {"a": 9.486, "b": 3.004, "c": 6.746, "beta": 98.13}, "sites": [["V", "2a", 0, 0, 0], ["V", "4i", 0.1434, 0, 0.4264], ["Mo", "4i", 0.4274, 0, 0.2824], ["Cr", "4i", 0.2841, 0, 0.8581]], "relaxed_in": "r²SCAN", "starting_structure": "a calculated one from the Alexandria database"}, "ground_state": {"method": "r²SCAN", "program": "dft", "energy_above_hull_meV_per_atom": 76, "magnetic_order": "antiferromagnetic"}, "notes_on_the_results": {"notes": ["At V1, a coarser mesh of k-points changes the gradient by 8%.", "At V2, a coarser mesh of k-points changes the gradient by 8%.", "By Löwdin's projections, V1's d orbitals hold 3.92 electrons, and dxy + dx²−y² − (dxz + dyz)/2 − dz² is +0.03, with z along the axis of Vzz; V2's d orbitals hold 3.93 electrons, and dxy + dx²−y² − (dxz + dyz)/2 − dz² is 0.00, with z along the axis of Vzz. These counts move charge from anions to cations, so they compare only between sites with like neighbours, and to about 0.03 electron. A positive imbalance makes Vzz more positive, but uneven p orbitals, which aren't counted, often outweigh it.", "At Mo and Cr, a coarser mesh of k-points may change the gradient by up to a quarter, or by 0.04 × 10²¹ V/m² where it is small."]}, "run_times": {"this_property": ["r²SCAN single point with electric field gradients, 2 runs (14 atoms, spin-polarised): 48 s (480 k-points) and 74 s (1,029 k-points) on 16 vCPUs (AMD EPYC).", "r²SCAN single point (14 atoms, 480 k-points, spin-polarised): 52 s on 16 vCPUs (AMD EPYC).", "Together these used 46 vCPU-minutes."]}}